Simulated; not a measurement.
{"formula": "C11H12Cl3NO3", "space_group": "P-1", "property": "orbital make-up of the electronic states", "method": {"name": "r²SCAN+rVV10, with Löwdin's projections of the states", "program": "our DFT code", "known_error": "In our tests on 61 crystals, our DFT code and VASP agreed within 0.05 eV on a centre and 1 point on a share nine times in ten, but another choice of orbitals often changes a share by 10 to 60% of itself, and typically moves a centre by 0.1 eV, or by 0.3 for an early metal's d and 0.7 for a metal's p."}, "notes": ["Our DFT code projects the states on free atoms' orbitals, made orthogonal by Löwdin's method, and our own script averages over energy, so counts and shares are approximate.", "A shell's centre is the mean energy of the middle 80% of its filled states, over all its element's atoms, and its marks are the means around their 10% and 90% points. Its count includes its share of the bonds, so a formally empty shell has one too.", "What a shell has below the lowest energy that is counted, as in the 2s bands of N, O and F, is left out, so its count can be short.", "Energies are from the valence-band top, and states are counted down to −12 eV. A shell may have gaps between its marks, so its centre is a mean and needn't be a level. Weight in a distant band can pull a mark far out, and the centre too.", "The shares of the highest filled and the lowest empty state are means over any states that are degenerate with them. Those within 0.3 eV can differ, since a flatter band nearby can outweigh that state.", "The rest of the states lies in shells that aren't named, such as most elements' outer s, or in no orbital, as between the atoms.", "The remaining notes are on the crystal's structure and ground state.", "In a crystal of molecules, the gap in r²SCAN+rVV10 was typically 35 to 45% narrower than by G₀W₀ in our tests."], "structure": {"cell": {"a": 6.332, "b": 9.497, "c": 11.324, "alpha": 89.87, "beta": 77.06, "gamma": 84.54}, "sites": [["C", "2i", 0.0306, 0.3985, 0.265], ["C", "2i", 0.0994, 0.2985, 0.4505], ["C", "2i", 0.1222, 0.6838, 0.4967], ["C", "2i", 0.1131, 0.4432, 0.1362], ["C", "2i", 0.1913, 0.5848, 0.682], ["C", "2i", 0.1752, 0.3396, 0.3321], ["C", "2i", 0.1927, 0.2208, 0.0204], ["C", "2i", 0.2341, 0.5758, 0.1313], ["C", "2i", 0.2677, 0.6259, 0.5633], ["C", "2i", 0.3177, 0.0267, 0.8847], ["C", "2i", 0.4343, 0.0559, 0.7556], ["H", "2i", -0.0271, 0.4676, 0.0954], ["H", "2i", 0.1269, 0.6602, 0.186], ["H", "2i", 0.1435, 0.0299, 0.8903], ["H", "2i", 0.1817, 0.7169, 0.4046], ["H", "2i", 0.213, 0.2506, 0.5012], ["H", "2i", 0.1939, 0.6866, 0.9897], ["H", "2i", 0.3049, 0.5429, 0.7355], ["H", "2i", 0.3479, 0.3224, 0.2906], ["H", "2i", 0.3791, 0.9223, 0.9094], ["H", "2i", 0.3773, 0.5534, 0.17], ["H", "2i", 0.425, 0.3471, 0.0372], ["H", "2i", 0.441, 0.6152, 0.5236], ["O", "2i", 0.0025, 0.1963, 0.0299], ["O", "2i", 0.3071, 0.6184, 0.0101], ["O", "2i", 0.3639, 0.1288, 0.9639], ["N", "2i", 0.2618, 0.3335, 0.0634], ["Cl", "2i", 0.2781, 0.9642, 0.2602], ["Cl", "2i", 0.3517, 0.233, 0.7175], ["Cl", "2i", 0.3572, 0.9333, 0.6588]], "relaxed_in": "r²SCAN+rVV10", "starting_structure": "a measured one from the Crystallography Open Database"}, "values": {"filled_shells": {"C 2p": {"electrons_per_atom": 2.6, "centre_eV": -4.72, "lower_mark_eV": -8.8, "upper_mark_eV": -0.7}, "H 1s": {"electrons_per_atom": 0.7, "centre_eV": -5.43, "lower_mark_eV": -9.6, "upper_mark_eV": -2.3}, "O 2p": {"electrons_per_atom": 4.6, "centre_eV": -3.82, "lower_mark_eV": -8.3, "upper_mark_eV": -1.1}, "N 2p": {"electrons_per_atom": 3.8, "centre_eV": -4.98, "lower_mark_eV": -9.7, "upper_mark_eV": -0.7}, "Cl 3p": {"electrons_per_atom": 5.0, "centre_eV": -2.98, "lower_mark_eV": -6.7, "upper_mark_eV": -1.7}}, "shares_within_0.3_eV_of_the_valence_band_top_percent": {"C 2p": 83, "O 2p": 7, "N 2p": 5, "H 1s": 1, "Cl 3p": 1, "the rest": 1}, "shares_within_0.3_eV_of_the_conduction_band_bottom_percent": {"Cl 3p": 41, "C 2p": 19, "H 1s": 1, "the rest": 39}, "shares_of_the_highest_filled_state_percent": {"C 2p": 80, "O 2p": 9, "N 2p": 7, "H 1s": 2, "Cl 3p": 1, "the rest": 2}, "shares_of_the_lowest_empty_state_percent": {"Cl 3p": 38, "C 2p": 24, "H 1s": 1, "the rest": 38}}, "ground_state": {"method": "r²SCAN+rVV10", "program": "our DFT code", "energy_above_hull_meV_per_atom": 272, "magnetic_order": "none"}, "notes_on_the_results": {"notes": ["The remaining notes are on the crystal's structure and ground state.", "Its volume ends 6% smaller than in the measured structure from which it began. The calculation leaves out thermal and zero-point expansion."]}, "run_times": {"this_property": ["Our DFT code, r²SCAN+rVV10 single point with density of states (60 atoms, 36 k-points, 270-point k-mesh for the density of states): 1.9 min on 16 vCPUs (AMD EPYC)."]}}